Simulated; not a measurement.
{"formula": "Cu3(AsF6)F6", "space_group": "Im-3m", "property": "surface energy and work function", "of": {"face": "(1 1 0)", "termination": "half a plane of F, with half a plane of CuAsF2 at 1.22 Å, half a plane of F at 2.45 Å and 2 F at 2.57 Å beneath it as cut"}, "method": {"name": "r²SCAN on a slab", "program": "dft"}, "notes": ["The cut isn't flat, but goes round some atoms.", "The cut breaks 9.8 Cu–F (1.90 to 2.07 Å) bonds per nm², for the two new faces together.", "The slab is bare and stoichiometric. A learned potential (PET-OMat) chose its cut and starting positions, from which r²SCAN relaxed it, with its middle held.", "The remaining notes are on the crystal's structure and ground state.", "Without a U, r²SCAN can turn an insulating oxide or halide with moments into a metal.", "r²SCAN can give a metal moments that are too large, or that the real one lacks, and can choose the wrong order."], "caution": "Some of these results are doubtful; see the notes after them.", "structure": {"cell": {"a": 7.601}, "sites": [["Cu", "6b", 0, 0.5, 0.5], ["As", "2a", 0, 0, 0], ["F", "12d", 0.25, 0, 0.5], ["F", "12e", 0.2275, 0, 0]], "relaxed_in": "r²SCAN", "starting_structure": "a calculated one from the Materials Project", "slab": {"atoms": 64, "thickness_A": 10.7, "surface_cell": {"a": 7.6, "b": 10.75, "gamma": 90.0}}}, "values": {"surface_energy_J_per_m2": null, "work_function_eV": null}, "ground_state": {"method": "r²SCAN", "program": "dft", "energy_above_hull_meV_per_atom": 53, "magnetic_order": "antiferromagnetic"}, "notes_on_the_results": {"notes": ["The slab, or the cell that it's set against, may not have kept the crystal's state of spins and orbitals. So its figures are unreliable, and none is given as a value.", "The remaining notes are on the crystal's structure and ground state.", "The ground state's Fermi level lies about 0.2 eV below a gap of about 0.9 eV, with 2 holes between them for every 32 atoms."], "on_the_method": {"known_error": "None applies, since it gives no value."}}, "run_times": {"this_property": ["The learned potential PET-OMat, first guess at the structure, which DFT may not use (32 atoms): 7 s on 4 vCPUs (AMD EPYC).", "The learned potential PET-OMat, screening and relaxations of candidate slabs, 5 runs: from 11 s (at most 96 atoms) to 7.8 min (at most 143 atoms, 2 faces) on 16 vCPUs, summing to 27 min.", "r²SCAN relaxation in a fixed cell, 4 runs (spin-polarised, cell with vacuum): from 3.0 min (64 atoms, 25 k-points, 6 steps) to 22 min (128 atoms, 12 k-points, 7 steps) on 16 vCPUs (Intel Xeon), summing to 35 min.", "r²SCAN single point, 7 runs (spin-polarised): from 57 s (32 atoms, 576 k-points) to 27 min (128 atoms, 30 k-points, cell with vacuum) on 16 vCPUs (Intel Xeon), summing to 51 min.", "r²SCAN single point with band energies (64 atoms, 48 k-points, bands at 14 k-points, spin-polarised, cell with vacuum): 6.5 min on 16 vCPUs (Intel Xeon).", "Together these used 32 vCPU-hours.", "These runs were for 4 cuts of its faces together."]}}